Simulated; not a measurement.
{"formula": "ZrPt8Al2", "space_group": "Immm", "property": "orbital make-up of the electronic states", "method": {"name": "r²SCAN, with Löwdin's projections of the states", "program": "our DFT code", "known_error": "In our tests on 61 crystals, our DFT code and VASP agreed within 0.05 eV on a centre and 1 point on a share nine times in ten, but another choice of orbitals often changes a share by 10 to 60% of itself, and typically moves a centre by 0.1 eV, or by 0.3 for an early metal's d and 0.7 for a metal's p."}, "notes": ["Our DFT code projects the states on free atoms' orbitals, made orthogonal by Löwdin's method, and our own script averages over energy, so counts and shares are approximate.", "A shell's centre is the mean energy of the middle 80% of its filled states, over all its element's atoms, and its marks are the means around their 10% and 90% points. Its count includes its share of the bonds, so a formally empty shell has one too.", "Energies are from the Fermi level, and states are counted down to −12 eV, or −17 for Zr 4d and Al 3p. A shell may have gaps between its marks, so its centre is a mean and needn't be a level. Weight in a distant band can pull a mark far out, and the centre too.", "Densities of states are of both spins, and are converged to about 5%, except beside narrow peaks and in dips. Those at the Fermi level are averaged over about 0.1 eV, so beside a steep edge they take in its tail.", "The rest of the states lies in shells that aren't named, such as most elements' outer s, or in no orbital, as between the atoms. Most metals' empty p shells aren't projected on, so their neighbours' counts and shares take in part of that weight.", "These states are calculated without spin–orbit coupling, which would split Pt 5d."], "values": {"filled_shells": {"Zr 4d": {"electrons_per_atom": 2.9, "centre_eV": -3.54, "lower_mark_eV": -6.1, "upper_mark_eV": -0.9}, "Pt 5d": {"electrons_per_atom": 9.0, "centre_eV": -3.36, "lower_mark_eV": -5.8, "upper_mark_eV": -1.1}, "Al 3p": {"electrons_per_atom": 2.2, "centre_eV": -4.41, "lower_mark_eV": -7.3, "upper_mark_eV": -1.0}}, "states_at_the_fermi_level_per_eV_per_atom": 0.52, "mean_states_per_eV_per_atom_in_ranges_from_the_fermi_level": {"−1.5 to 0 eV": 0.77, "−0.3 to 0 eV": 0.57, "0 to 0.3 eV": 0.38, "0 to 1.5 eV": 0.31}, "shares_at_the_fermi_level_percent": {"Pt 5d": 69, "Al 3p": 9, "Zr 4d": 6, "the rest": 16}, "states_at_the_fermi_level_per_eV_per_atom_of_its_element": {"Zr 4d": 0.37, "Pt 5d": 0.5, "Al 3p": 0.25}}, "structure": {"cell": {"a": 4, "b": 7.055, "c": 12.29}, "sites": [["Zr", "2a", 0, 0, 0], ["Pt", "4h", 0, 0.2016, 0.5], ["Pt", "4j", 0.5, 0, 0.1501], ["Pt", "8l", 0, 0.2802, 0.1652], ["Al", "4i", 0, 0, 0.3179]], "relaxed_in": "r²SCAN", "starting_structure": "a calculated one from the Alexandria database"}, "ground_state": {"method": "r²SCAN", "program": "our DFT code", "energy_above_hull_meV_per_atom": 84, "magnetic_order": "none"}, "notes_on_the_results": {"notes": ["Within 1.5 eV of the Fermi level the density of states, per eV and atom and averaged over about 0.1 eV, is highest (1.18) at the lower end of that range. Within 1.5 eV of the Fermi level it is lowest (0.19) at +0.90 eV."]}, "run_times": {"this_property": ["Our DFT code, r²SCAN single point with density of states (11 atoms, 9×9×9 k-mesh, 17×17×17 k-mesh for the density of states): 72 s on 16 vCPUs (Intel Xeon)."]}}